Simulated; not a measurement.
{"formula": "Hf3Pd4Ge2Si2", "space_group": "Immm", "property": "relaxed structure and formation energy", "method": {"name": "r²SCAN", "program": "dft", "known_error": "On alloys and other crystals with few anions or none in our tests, it missed measured formation enthalpies by 0.05 eV per atom and volumes by 1.5% on average. Its competing phases and elements may have used any of our builds. Put on one zero, their energies agreed within 0.13 meV per atom in nine of ten, but about one magnetic run in fifty ended in another state."}, "notes": ["A learned potential took the relaxation's first steps, and DFT finished it. No distortion of lower symmetry was looked for, except any that an order of spins or orbitals brings, so the crystal may be unstable against one.", "The values with spin–orbit coupling rest on a further run, with no atom moved. All the others leave it out.", "The hull is built from a list of measured and predicted phases of these elements, in the same method. Most of those were relaxed by a learned potential and then loosely by DFT, which in a few left the potential's cell as it was.", "In our tests the cohesive energies of 22 transition metals missed by 0.4 eV per atom on average, and a compound carries its elements' errors in proportion.", "The states at the Fermi level are averaged over about 0.1 eV.", "A label such as Hf1 counts that element's sites, in the structure's order.", "Our list of phases has no other structure of this formula, so none was compared."], "structure": {"cell": {"a": 3.981, "b": 6.797, "c": 13.224}, "sites": [["Hf", "2a", 0, 0, 0], ["Hf", "4j", 0.5, 0, 0.3767], ["Pd", "8l", 0, 0.2967, 0.3219], ["Ge", "4h", 0, 0.1946, 0.5], ["Si", "4i", 0, 0, 0.2134]], "relaxed_in": "r²SCAN", "before_relaxation": {"source": "a calculated one from the Open Quantum Materials Database", "space_group": "Immm", "cell": {"a": 4.009, "b": 6.829, "c": 13.331}, "sites": [["Hf", "2a", 0, 0, 0], ["Hf", "4j", 0.5, 0, 0.377], ["Pd", "8l", 0, 0.2962, 0.3221], ["Ge", "4h", 0, 0.1948, 0.5], ["Si", "4i", 0, 0, 0.213]]}}, "values": {"formation_energy_eV_per_atom": -0.793, "energy_above_hull_meV_per_atom": 53, "cohesive_energy_eV_per_atom": 5.57, "band_gap_eV": 0.0, "states_at_fermi_level_per_eV_per_atom": 0.19, "unenhanced_sommerfeld_coefficient_mJ_per_K2_per_mol_of_atoms": 0.44, "density_g_per_cm3": 10.79, "volume_Å3_per_atom": 16.26, "magnetic_order": "none", "formation_energy_with_spin_orbit_eV_per_atom": -0.79, "band_gap_with_spin_orbit_eV": 0.0, "states_at_fermi_level_with_spin_orbit_per_eV_per_atom": 0.18, "dimensions_of_bonding": 3, "is_polar": false, "nearest_neighbours_Å": {"Pd–Ge": 2.46, "Pd–Si": 2.47, "Hf–Si": 2.82, "Hf–Ge": 2.88}, "neighbours": {"Hf1": "2 Si at 2.82 Å, 4 Ge at 2.88 Å, 8 Pd at 3.38 Å and 4 Hf at 3.77 Å", "Hf2": "4 Ge at 2.89 Å, 6 Pd (4 at 2.92 and 2 at 2.97 Å), 2 Si at 2.94 Å and 3 Hf (1 at 3.26 and 2 at 3.77 Å) [2 more Si at 3.60 Å]", "Pd": "1 Ge at 2.46 Å, 3 Si at 2.47 Å, 3 Pd (1 at 2.76 and 2 at 2.82 Å) and 5 Hf (2 at 2.92, 1 at 2.97 and 2 at 3.38 Å)", "Ge": "2 Pd at 2.46 Å, 1 Ge at 2.65 Å and 6 Hf (2 at 2.88 and 4 at 2.89 Å)", "Si": "6 Pd at 2.47 Å and 3 Hf (1 at 2.82 and 2 at 2.94 Å)"}, "shortest_distances_of_other_pairs_Å": {"Si–Si": 3.98}, "lowest_mixture_of_other_formulas": [{"formula": "HfPdSi", "space_group": "Pnma", "share_of_atoms": 0.455, "formation_energy_eV_per_atom": -0.979, "structure_is_from": "the Materials Project"}, {"formula": "HfPdGe", "space_group": "Pnma", "share_of_atoms": 0.364, "formation_energy_eV_per_atom": -0.859, "structure_is_by_analogy": true}, {"formula": "Pd6GeSi2", "space_group": "P-6", "share_of_atoms": 0.136, "formation_energy_eV_per_atom": -0.644, "structure_is_from": "our own calculations"}, {"formula": "Ge", "share_of_atoms": 0.045}], "energy_above_that_mixture_meV_per_atom": 53}, "notes_on_the_results": {"notes": ["The formation energy is relative to hcp Hf, fcc Pd (ferromagnetic in r²SCAN, unlike the real metal; the moments lower that metal by about 10 meV per Pd atom), diamond Ge and diamond Si.", "No lower state came from starting with parallel spins.", "It has no gap, as the valence and conduction bands overlap, by at least 0.37 eV.", "With spin–orbit coupling it has no gap, as the valence and conduction bands overlap by at least 0.31 eV. Without it there is none, as they overlap by at least 0.37 eV. The two overlaps come from different k-points, so a change in them needn't all be the coupling's."]}, "run_times": {"relaxation_and_ground_state": ["The learned potential PET-MAD, first guess at the structure, which DFT may not use (11 atoms): 18 s on 4 vCPUs (AMD EPYC).", "r²SCAN single point, 5 runs (11 atoms): from 12 s (48 k-points, spin-polarised) to 28 s (540 k-points) on 4 vCPUs, summing to 1.9 min.", "r²SCAN relaxation (11 atoms, 240 k-points, 5 steps): 12 s on 16 vCPUs (AMD EPYC).", "r²SCAN single point with band energies, 2 runs (11 atoms, 240 k-points): 13 s (bands at 210 k-points) and 22 s (bands at 768 k-points) on 16 vCPUs.", "r²SCAN single point with band energies, 2 runs (11 atoms, 240 k-points): 17 s (bands at 10 k-points) and 24 s (bands at 26 k-points) on 4 vCPUs.", "r²SCAN single point with density of states (11 atoms, 135 k-points, 1,080-point k-mesh for the density of states): 14 s on 16 vCPUs (Intel Xeon).", "r²SCAN+SOC single point with density of states (11 atoms, 135 k-points, 1,080-point k-mesh for the density of states): 25 s on 16 vCPUs (AMD EPYC).", "r²SCAN+SOC single point with band energies (11 atoms, 135 k-points, bands at 13 k-points): 17 s on 16 vCPUs (AMD EPYC).", "Together these used 39 vCPU-minutes."]}}